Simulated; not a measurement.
{"material": "amorphous SiO₂/largely crystalline HfO₂ with an oxide layer of Tb, at 10.9×10¹⁴ cations/cm²", "family": "thinner and thicker dipole layers between amorphous silica and largely crystalline hafnia", "design": {"dopant": "Tb", "codopant": null, "share": 50, "cations": 12}, "added_cations_1e14_per_cm2": {"Tb": 10.88}, "method": "Learned potentials made this structure. NEP89 quenched the two films, and PET-MAD relaxed them, and then, with every mass set to 25 u, melted the middle of the stack at 5000 K, held it at 3200 K for 4.5 ps, cooled it to 1400 K in 9 ps and then to 100 K, and relaxed it. r²SCAN in our DFT code at 500 eV (PAW, Γ point, dipole correction) then relaxed it for up to 12 steps, towards 0.12 eV/Å. Atoms tagged 0 stayed where the potentials put them, and those tagged 2 moved as one body. The undoped stacks' and crystalline oxides' values were calculated beforehand in our DFT code, with the same PAW files. A threshold shift is the vacuum step of a blank, which is the same stack with a layer of HfO₂, less this stack's. The learned potential is poor for open 4f shells, so it melted Y in place of Tb, and only the DFT relaxation tells the two apart. There Tb is trivalent, with its 4f electrons held in the core, so their levels are left out of the gap. The blank's layer has as many cations as this one. What HSE06 adds to the blank is taken from a blank with eight. No cell was tested for whether bonds still join the silica to the hafnia.", "check_against_measurements": "At this dose the method failed its check. With La, Al and Y, mean shifts from the blank were 0.37 V off, where predicting no shift gives 0.29, though the three came out in the measured order. From the stack with no layer, which wasn't the check's zero, they were 0.20 V off. The measured values were interpolated or scaled from other doses, and the other elements and quantities are unchecked at this one. No measured shift was compared for Tb.", "limits": "There is no silicon channel, gate metal or fixed charge, and the layer was put at the interface by hand. The potentials have no explicit long-range electrostatics. PET-MAD's energies favour large dipoles more than r²SCAN's do, so it probably exaggerates differences between layers. The slab's free faces can set its gap. The melt's height is fixed by an assumed volume for each oxide, which the added thickness mostly repeats.", "note": "This is one small glass. Its step scatters from glass to glass by 0.6 to 1.2 V, depending on the layer, so only the mean of many is a prediction. A state's shares are as our DFT code divides it among the atoms, and another division would give other shares.", "caution": "Some of these results are doubtful; see the notes after them.", "zero_of_the_shifts": "The blank only adds HfO₂ to HfO₂, which should shift nothing, yet its vacuum step lies 0.41 ± 0.05 V from that of the stack with no layer, for an unknown cause. So the zero of these shifts is unsure by about that much, and those from the blank were mostly more negative than the measured ones.", "threshold_shift_of_all_cells_V": {"mean": -0.633, "standard_error": 0.089, "cells": 128, "mean_from_the_stack_with_no_layer": -0.223}, "r2SCAN": {"vacuum_step_hafnia_less_silica_eV": -0.508, "slab_gap_eV": 4.036, "highest_filled_state_shares": {"Si": 0.0, "O": 0.93, "Hf": 0.03, "Tb": 0.04}, "lowest_empty_state_shares": {"Si": 0.0, "O": 0.4, "Hf": 0.6, "Tb": 0.0}, "threshold_shift_V": -1.096, "largest_force_left_eV_per_angstrom": 0.089, "dopants": {"Tb": {"effective_coordination_number": 5.0, "oxygen_bond_angstrom": 2.26, "share_of_its_oxygens_on_Si": 0.31, "share_of_its_oxygens_on_Hf": 0.56}}, "Si_O_Si_bridges": 42, "oxygens_on_one_Si": 11, "O_O_bonds": 0}, "structure_from_the_learned_potentials": {"cell_angstrom": [10.5, 10.5, 31.0], "elements": "Si Si Si O Si O Si O O O O Si Si Si Si O O Si O Si Si O O Si O Si O O Si O O Si O Si O Si Si O Si Si Si O O O O O O O O Si O O O O Si O O O O O O O O O O O O O O O O O O Hf Hf O O O O O O O O O Hf O O O O O O O O Hf O O O Hf O Hf O O Hf O Hf Hf Hf O O O Hf O O Hf Hf O O Hf O O Hf Hf O O O Hf Hf O O Hf Hf O Hf O O O O Hf Hf O O Hf O O O O O Tb O Tb Tb O Tb O O O Tb O O O Tb O Tb Tb Tb Tb Tb O O O O O O Tb", "tags": "101111000111011101011101101001101000010001110000010101001001000001010111211112112111222122212111221211221122222222112222112121111211212112121221111111111111111111111111111111", "positions_angstrom": [[4.524, 6.207, 10.775], [4.583, 10.281, 6.335], [7.803, 4.011, 14.142], [9.32, 10.064, 12.272], [9.672, 8.342, 14.917], [8.271, 3.922, 10.336], [7.96, 3.932, 8.721], [3.571, 0.845, 5.578], [2.392, 4.998, 7.84], [1.916, 2.694, 13.049], [5.748, 6.826, 9.881], [8.528, 8.574, 12.103], [2.43, 1.911, 6.094], [5.433, 2.198, 13.198], [4.316, 3.139, 10.561], [2.947, 0.48, 9.898], [4.439, 0.126, 7.938], [1.499, 2.743, 11.565], [9.932, 1.533, 7.594], [9.197, 3.661, 11.641], [9.682, 0.813, 11.359], [8.496, 2.927, 15.18], [4.771, 2.489, 9.116], [1.887, 10.109, 10.74], [4.847, 4.602, 10.876], [3.667, 1.329, 8.74], [3.162, 6.396, 9.926], [2.744, 3.464, 5.666], [8.448, 7.494, 6.892], [6.987, 8.901, 11.973], [0.85, 1.038, 11.191], [3.612, 7.319, 6.623], [4.549, 6.853, 12.231], [7.721, 10.218, 6.154], [0.664, 5.128, 5.974], [2.115, 6.365, 8.671], [6.062, 6.389, 8.361], [9.107, 2.075, 12.178], [2.249, 4.91, 6.215], [8.604, 1.15, 8.447], [9.87, 1.815, 5.99], [2.68, 3.083, 10.516], [0.767, 9.222, 9.906], [9.235, 7.851, 10.813], [9.361, 3.34, 5.653], [0.924, 1.578, 5.525], [7.606, 2.42, 8.263], [9.434, 7.773, 8.17], [8.337, 8.736, 5.852], [10.272, 7.896, 9.566], [4.711, 6.505, 7.501], [4.861, 2.123, 11.687], [7.852, 10.403, 7.767], [8.93, 7.895, 13.51], [9.651, 4.77, 6.396], [9.295, 4.494, 7.969], [0.707, 6.58, 9.436], [6.132, 10.405, 5.809], [3.072, 6.178, 5.566], [8.826, 4.53, 12.938], [4.128, 8.732, 6.036], [7.008, 7.414, 7.586], [8.808, 6.131, 6.062], [6.715, 4.896, 8.35], [2.352, 7.602, 7.632], [0.791, 8.129, 14.916], [8.712, 0.802, 5.411], [2.675, 9.477, 11.938], [2.51, 1.845, 7.722], [8.995, 0.75, 9.935], [6.962, 5.149, 14.856], [0.247, 3.688, 11.147], [8.593, 1.703, 25.516], [3.282, 6.943, 21.463], [8.472, 10.268, 21.444], [9.607, 5.08, 17.663], [5.44, 6.791, 16.666], [8.562, 3.454, 23.562], [4.096, 3.815, 19.808], [9.384, 1.653, 21.758], [0.908, 8.689, 25.589], [4.529, 8.699, 21.941], [4.361, 10.139, 19.808], [4.458, 5.196, 21.97], [4.717, 5.191, 24.046], [8.596, 8.696, 25.525], [8.56, 10.443, 23.57], [7.263, 8.592, 21.553], [5.837, 3.445, 23.749], [3.347, 1.696, 25.528], [8.565, 6.954, 23.56], [2.078, 8.482, 21.131], [0.592, 6.948, 23.76], [2.962, 3.664, 21.443], [1.833, 5.746, 18.319], [0.839, 3.111, 18.348], [3.348, 8.687, 25.516], [7.306, 6.945, 25.142], [9.07, 7.439, 16.13], [9.973, 5.2, 24.047], [6.669, 8.996, 18.246], [6.921, 0.285, 20.198], [7.301, 3.449, 25.142], [3.313, 6.925, 23.568], [7.662, 0.363, 18.114], [0.032, 1.806, 19.676], [9.973, 8.694, 24.059], [3.307, 10.448, 23.571], [3.308, 3.436, 23.562], [3.346, 5.182, 25.522], [9.973, 1.697, 24.054], [0.906, 1.698, 25.584], [0.903, 5.197, 25.58], [7.304, 10.447, 25.15], [5.88, 8.639, 20.105], [0.93, 1.836, 15.879], [0.585, 3.447, 23.763], [2.057, 10.443, 25.159], [6.157, 8.692, 25.574], [0.586, 10.444, 23.776], [8.385, 3.618, 21.529], [5.874, 5.142, 20.283], [6.152, 5.196, 25.571], [1.99, 5.493, 21.031], [8.593, 5.204, 25.513], [0.452, 4.923, 19.567], [3.093, 10.277, 21.328], [6.223, 1.69, 17.985], [6.585, 3.188, 20.791], [2.056, 6.939, 25.153], [8.605, 6.909, 21.335], [9.777, 5.186, 21.921], [4.716, 1.696, 24.052], [9.771, 8.716, 21.872], [6.154, 1.702, 25.575], [9.563, 9.967, 15.147], [9.389, 10.331, 19.614], [4.724, 8.691, 24.049], [10.116, 3.187, 16.713], [5.832, 10.446, 23.765], [9.321, 3.532, 19.832], [2.057, 3.443, 25.151], [5.838, 6.941, 23.751], [3.929, 1.708, 21.748], [9.24, 1.583, 17.807], [1.142, 8.763, 17.6], [3.675, 3.146, 16.881], [4.969, 1.681, 16.178], [0.515, 4.52, 15.496], [0.757, 6.455, 16.518], [4.955, 6.178, 14.559], [6.87, 2.968, 13.236], [5.235, 1.812, 19.86], [1.495, 0.416, 20.229], [7.202, 6.83, 19.71], [5.032, 8.328, 14.434], [5.294, 8.962, 16.445], [9.996, 6.8, 19.83], [3.67, 10.441, 16.214], [1.204, 3.097, 20.815], [0.534, 8.791, 19.626], [3.139, 5.56, 15.568], [7.582, 6.237, 17.5], [2.341, 3.458, 15.078], [8.064, 0.807, 14.405], [4.888, 9.13, 12.553], [3.928, 5.127, 17.685], [4.512, 2.927, 14.283], [6.132, 4.802, 18.352], [6.945, 0.111, 16.12], [5.787, 0.677, 13.647], [4.602, 6.923, 19.912], [7.288, 5.371, 21.733], [1.419, 10.126, 16.004]]}, "structure_after_r2SCAN": {"cell_angstrom": [10.5, 10.5, 31.0], "elements": "Si Si Si O Si O Si O O O O Si Si Si Si O O Si O Si Si O O Si O Si O O Si O O Si O Si O Si Si O Si Si Si O O O O O O O O Si O O O O Si O O O O O O O O O O O O O O O O O O Hf Hf O O O O O O O O O Hf O O O O O O O O Hf O O O Hf O Hf O O Hf O Hf Hf Hf O O O Hf O O Hf Hf O O Hf O O Hf Hf O O O Hf Hf O O Hf Hf O Hf O O O O Hf Hf O O Hf O O O O O Tb O Tb Tb O Tb O O O Tb O O O Tb O Tb Tb Tb Tb Tb O O O O O O Tb", "tags": "101111000111011101011101101001101000010001110000010101001001000001010111211112112111222122212111221211221122222222112222112121111211212112121221111111111111111111111111111111", "positions_angstrom": [[4.512, 6.195, 10.767], [4.583, 10.281, 6.335], [7.668, 3.914, 14.122], [9.39, 9.984, 12.238], [9.437, 8.222, 14.893], [8.238, 3.909, 10.335], [7.96, 3.932, 8.721], [3.571, 0.845, 5.578], [2.392, 4.998, 7.84], [1.872, 2.626, 13.007], [5.742, 6.816, 9.88], [8.48, 8.572, 12.054], [2.43, 1.911, 6.094], [5.288, 2.184, 13.196], [4.258, 3.137, 10.547], [2.926, 0.473, 9.878], [4.439, 0.126, 7.938], [1.452, 2.714, 11.529], [9.932, 1.533, 7.594], [9.135, 3.607, 11.653], [9.662, 0.77, 11.359], [8.316, 2.805, 15.154], [4.771, 2.489, 9.116], [1.862, 10.101, 10.718], [4.812, 4.59, 10.856], [3.667, 1.329, 8.74], [3.157, 6.408, 9.916], [2.744, 3.464, 5.666], [8.448, 7.494, 6.892], [6.968, 9.031, 11.887], [0.823, 1.025, 11.156], [3.612, 7.319, 6.623], [4.511, 6.829, 12.221], [7.721, 10.218, 6.154], [0.664, 5.128, 5.974], [2.115, 6.365, 8.671], [6.062, 6.389, 8.361], [9.048, 2.017, 12.162], [2.249, 4.91, 6.215], [8.604, 1.15, 8.447], [9.87, 1.815, 5.99], [2.62, 3.097, 10.473], [0.751, 9.205, 9.881], [9.196, 7.81, 10.787], [9.361, 3.34, 5.653], [0.924, 1.578, 5.525], [7.606, 2.42, 8.263], [9.434, 7.773, 8.17], [8.337, 8.736, 5.852], [10.261, 7.879, 9.57], [4.711, 6.505, 7.501], [4.736, 2.103, 11.681], [7.852, 10.403, 7.767], [8.744, 7.815, 13.451], [9.651, 4.77, 6.396], [9.295, 4.494, 7.969], [0.7, 6.564, 9.422], [6.132, 10.405, 5.809], [3.072, 6.178, 5.566], [8.726, 4.449, 12.955], [4.128, 8.732, 6.036], [7.008, 7.414, 7.586], [8.808, 6.131, 6.062], [6.715, 4.896, 8.35], [2.352, 7.602, 7.632], [0.55, 8.001, 14.908], [8.712, 0.802, 5.411], [2.645, 9.472, 11.919], [2.51, 1.845, 7.722], [8.984, 0.723, 9.926], [6.821, 5.04, 14.839], [0.185, 3.657, 11.155], [8.184, 1.656, 25.53], [2.924, 6.895, 21.471], [8.104, 10.217, 21.466], [9.35, 4.976, 17.645], [5.228, 6.663, 16.663], [8.153, 3.407, 23.576], [3.742, 3.786, 19.82], [9.034, 1.597, 21.78], [0.499, 8.642, 25.603], [4.167, 8.65, 21.944], [4.013, 10.088, 19.806], [4.094, 5.154, 21.983], [4.308, 5.145, 24.06], [8.187, 8.649, 25.539], [8.151, 10.396, 23.584], [6.897, 8.543, 21.574], [5.428, 3.398, 23.763], [2.938, 1.649, 25.542], [8.156, 6.907, 23.574], [1.728, 8.434, 21.135], [0.183, 6.901, 23.774], [2.612, 3.616, 21.459], [1.539, 5.655, 18.334], [0.553, 3.017, 18.372], [2.939, 8.64, 25.53], [6.897, 6.898, 25.156], [8.798, 7.328, 16.086], [9.563, 5.153, 24.061], [6.391, 8.926, 18.288], [6.572, 0.242, 20.216], [6.892, 3.402, 25.156], [2.904, 6.878, 23.582], [7.373, 0.288, 18.152], [-0.294, 1.74, 19.694], [9.564, 8.648, 24.073], [2.898, 10.402, 23.585], [2.899, 3.389, 23.576], [2.937, 5.136, 25.536], [9.564, 1.65, 24.068], [0.497, 1.651, 25.598], [0.494, 5.151, 25.594], [6.895, 10.4, 25.164], [5.528, 8.594, 20.135], [0.692, 1.738, 15.855], [0.176, 3.4, 23.777], [1.648, 10.396, 25.173], [5.748, 8.646, 25.588], [0.177, 10.398, 23.79], [8.042, 3.551, 21.534], [5.528, 5.09, 20.322], [5.742, 5.149, 25.585], [1.634, 5.446, 21.044], [8.184, 5.157, 25.527], [0.135, 4.851, 19.575], [2.747, 10.23, 21.326], [5.932, 1.599, 17.957], [6.24, 3.126, 20.808], [1.647, 6.892, 25.167], [8.244, 6.847, 21.353], [9.41, 5.134, 21.933], [4.307, 1.65, 24.066], [9.396, 8.659, 21.878], [5.745, 1.655, 25.589], [9.332, 9.841, 15.124], [9.034, 10.278, 19.634], [4.315, 8.644, 24.063], [9.888, 3.073, 16.714], [5.423, 10.399, 23.779], [8.987, 3.469, 19.831], [1.648, 3.396, 25.165], [5.429, 6.895, 23.765], [3.562, 1.662, 21.744], [8.96, 1.494, 17.793], [0.814, 8.702, 17.604], [3.431, 3.023, 16.894], [4.735, 1.566, 16.127], [0.287, 4.414, 15.498], [0.466, 6.348, 16.524], [4.817, 6.046, 14.562], [6.754, 2.894, 13.174], [4.876, 1.791, 19.811], [1.152, 0.355, 20.235], [6.847, 6.771, 19.752], [5.049, 8.222, 14.411], [5.084, 8.851, 16.447], [9.618, 6.716, 19.809], [3.435, 10.308, 16.128], [0.859, 3.048, 20.83], [0.173, 8.718, 19.636], [2.943, 5.469, 15.558], [7.335, 6.137, 17.582], [2.131, 3.378, 15.075], [7.855, 0.708, 14.424], [4.851, 9.102, 12.555], [3.655, 5.046, 17.689], [4.397, 2.96, 14.273], [5.849, 4.704, 18.405], [6.729, 0.009, 16.135], [5.583, 0.659, 13.684], [4.251, 6.876, 19.914], [6.934, 5.304, 21.763], [1.174, 10.022, 15.984]]}, "notes_on_the_results": {"known_limit": "Where our DFT code holds a lanthanide's 4f shell in the core, it uses pslibrary's PAW files with an added f projector. That projector was set by agreement with VASP, so a repeat in VASP isn't wholly independent. "}, "run_times": ["melt and quench of 2 cells with the learned potential PET-MAD, 64 runs (174 atoms): 2,714 to 5,619 s each on 4 vCPUs (AMD EPYC, Intel Xeon).", "r²SCAN relaxation in our DFT code, 128 runs (174 atoms): 144 to 793 s each on 16 vCPUs (AMD EPYC, Intel Xeon).", "HSE06 single point in our DFT code, 4 runs (174 atoms): 538 to 1,112 s each on 16 vCPUs (AMD EPYC, Intel Xeon)."]}